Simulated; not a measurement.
{"formula": "VFeNiRh", "space_group": "Pmmm", "property": "orbital make-up of the electronic states", "method": {"name": "r²SCAN, with Löwdin's projections of the states", "program": "our DFT code", "known_error": "In our tests on 61 crystals, our DFT code and VASP agreed within 0.05 eV on a centre and 1 point on a share nine times in ten, but another choice of orbitals often changes a share by 10 to 60% of itself, and typically moves a centre by 0.1 eV, or by 0.3 for an early metal's d and 0.7 for a metal's p."}, "notes": ["Our DFT code projects the states on free atoms' orbitals, made orthogonal by Löwdin's method, and our own script averages over energy, so counts and shares are approximate.", "A shell's centre is the mean energy of the middle 80% of its filled states, over all its element's atoms, and its marks are the means around their 10% and 90% points. Its count includes its share of the bonds, so a formally empty shell has one too.", "Energies are from the Fermi level, and states are counted down to −12 eV, or −17 for V 3d. A shell may have gaps between its marks, so its centre is a mean and needn't be a level. Weight in a distant band can pull a mark far out, and the centre too.", "Densities of states are of both spins, and are converged to about 5%, except beside narrow peaks and in dips. Those at the Fermi level are averaged over about 0.1 eV, so beside a steep edge they take in its tail.", "The rest of the states lies in shells that aren't named, such as most elements' outer s, or in no orbital, as between the atoms. Most metals' empty p shells aren't projected on, so their neighbours' counts and shares take in part of that weight.", "The remaining notes are on the crystal's structure and ground state.", "r²SCAN can give a metal moments that are too large, or that the real one lacks, and can choose the wrong order."], "values": {"filled_shells": {"V 3d": {"electrons_per_atom": 3.9, "centre_eV": -2.45, "lower_mark_eV": -4.9, "upper_mark_eV": -0.5}, "Fe 3d": {"electrons_per_atom": 6.6, "centre_eV": -3.22, "lower_mark_eV": -5.0, "upper_mark_eV": -1.0}, "Ni 3d": {"electrons_per_atom": 8.8, "centre_eV": -2.19, "lower_mark_eV": -4.1, "upper_mark_eV": -0.9}, "Rh 4d": {"electrons_per_atom": 8.4, "centre_eV": -3.35, "lower_mark_eV": -5.2, "upper_mark_eV": -1.1}}, "states_at_the_fermi_level_per_eV_per_atom": 0.43, "mean_states_per_eV_per_atom_in_ranges_from_the_fermi_level": {"−1.5 to 0 eV": 1.09, "−0.3 to 0 eV": 0.46, "0 to 0.3 eV": 0.46, "0 to 1.5 eV": 1.12}, "shares_at_the_fermi_level_percent": {"V 3d": 38, "Fe 3d": 22, "Ni 3d": 18, "Rh 4d": 13, "the rest": 9}, "states_at_the_fermi_level_per_eV_per_atom_of_its_element": {"V 3d": 0.66, "Fe 3d": 0.37, "Ni 3d": 0.32, "Rh 4d": 0.23}}, "structure": {"cell": {"a": 3.637, "b": 3.639, "c": 3.73}, "sites": [["V", "1a", 0, 0, 0], ["Fe", "1d", 0.5, 0, 0.5], ["Ni", "1g", 0, 0.5, 0.5], ["Rh", "1f", 0.5, 0.5, 0]], "relaxed_in": "r²SCAN", "starting_structure": "a calculated one from the Alexandria database"}, "ground_state": {"method": "r²SCAN", "program": "our DFT code", "energy_above_hull_meV_per_atom": 0, "magnetic_order": "ferrimagnetic"}, "notes_on_the_results": {"notes": ["Within 1.5 eV of the Fermi level the density of states, per eV and atom and averaged over about 0.1 eV, is highest (1.90) at +1.15 eV. Within 1.5 eV of the Fermi level it is lowest (0.43) at +0.05 eV."]}, "run_times": {"this_property": ["Our DFT code, r²SCAN single point with density of states (4 atoms, 10×10×10 k-mesh, 18×18×18 k-mesh for the density of states, spin-polarised): 34 s on 16 vCPUs (AMD EPYC)."]}}